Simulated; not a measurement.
{"step": "CH2CNCH* → CHCNCH* + H*", "face": "IrAl(110)", "about": "Part of a network of reactions for the thermal atomic layer deposition of IrAl on itself. The slab was cut from the crystal at rev-vdW-DF2's lattice (a = 3.006 Å), and is 6.5 Å thick, with its lowest 50% of atoms held and Al and Ir outermost. In rev-vdW-DF2 it had the lowest surface energy, by only 1 to 3%, of 8 endings of 5 low-index faces that aren't polar, each in its smallest cell, at chemical potentials midway between those of the film's equilibria with its two neighbouring solids. In rev-vdW-DF2's tests of this slab with Cl, CO and an adatom, a finer k-mesh than the energies' moved an energy of adsorption by up to 0.04 eV (2.2%), a wider cell (where the site was the same) by 0.02 eV (1.0%), and more held layers by 0.08 eV (4.1%), where the percentages are of those energies' mean size.", "method": "Plane-wave PAW DFT in our DFT code. rev-vdW-DF2 made the structures and vibrations, from starts that learned potentials proposed, and r²SCAN+rVV10, optB88-vdW and RPBE are single points on those structures. optB88-vdW is close kin to rev-vdW-DF2, so their agreement shows little, and RPBE has no dispersion, so it binds large fragments too weakly. A star marks what is adsorbed. Each fragment is alone in its cell on a clean face, where a film that grows is crowded and rough. Energies are electronic, with no zero-point energy unless they say so. The slab is Al32Ir32, with its lowest 32 atoms held, in a cell of 1.02 nm² by 22.5 Å, with a dipole correction. Its k-mesh is 2×2 shifted for structures and 3×3 for energies, which are extrapolated from a Gaussian smearing of 0.2 eV. Each energy had a search for lower electronic states. rev-vdW-DF2's also tested for a magnet, and the other methods have spin only where it found one. Wavenumbers are with the slab held still, so by the reduced mass the stretch of a bond to one of its atoms is too low, by up to about half where that atom is much the lighter. Reactants and products are each at their lowest found, and apart, from runs that aren't among those timed here. Atoms count as bonded within 1.22 times the sum of their covalent radii plus 0.1 Å, and hollows of different stacking aren't told apart.", "search": "The learned potential PET-MAD began 18 scans and 40 guesses with the bonds half made, and refined the lowest, which it also tried at 24 other places. Another learned potential climbed from 32 copies of the lowest tops. DFT tried 2 of the lowest paths, and a lower one may exist. Moves between sites and conformers are taken to be faster than the step. One calculator jumped between all these structures, which is the likely cause of any warning on its trajectory's energy.", "known_errors": ["Against 15 barriers of small molecules on Ru, Rh, Ir and NiAl, derived from measurements (three are those of functionals that match molecular beams, one of them RPBE), the mean absolute error was 0.41 eV (46% of the mean size) in rev-vdW-DF2, 0.50 (55%) in r²SCAN+rVV10, 0.35 (39%) in optB88-vdW and 0.16 (18%) in RPBE. On average rev-vdW-DF2 put the 7 from the gas 0.56 eV (77%) too low, the 5 splittings on the surface 0.29 eV (31%) too low and the 3 recombinations 0.28 eV (22%) too high. In rev-vdW-DF2, 29 differences between them of over 0.2 eV (0.87 on average) were 58% off, and 86% had the right sign. So rev-vdW-DF2 missed our pass mark (0.2 eV and 25%, with differences under 50% off and 85% right in sign). RPBE met it. Trends between faces are barely tested. No measured case had a halogen, a precursor or a large ligand, or was on Mo or a silicide.", "A random 162 steps were searched again on PET-MAD alone, about three times as hard and from another seed. In rev-vdW-DF2 its top was over 0.1 eV lower (about 14% of a typical barrier) in 24, and that much higher in 11. Only 10 of the lower ones were converged saddles that lead to the products, and those were at most 0.5 eV lower.", "As a test of the program alone, VASP made r²SCAN+rVV10 single points on the same structures for 1099 steps of smaller fragments without spin. Its barriers differed from our DFT code's by a mean 0.004 eV (0.6% of their mean size), and by at most 0.03."], "outcome": "The top is a saddle that was converged on DFT's forces, with a negative curvature along its mode. DFT relaxations from its two sides gave the structures before and after it. Those could stop at 0.05 eV/Å, so either may be a shelf and no true minimum.", "top_above_the_reactants_eV": {"rev-vdW-DF2": 0.49, "r²SCAN+rVV10": 0.42, "optB88-vdW": 0.56, "RPBE": 0.58, "range": "0.16 eV, 31% of their mean size (0.14 eV without RPBE)"}, "reaction_energy_eV": {"rev-vdW-DF2": -0.08, "r²SCAN+rVV10": -0.17, "optB88-vdW": -0.04, "RPBE": -0.01, "range": "0.16 eV, of values near zero (0.13 eV without RPBE)", "signs": "too near zero to tell"}, "rates": {"about": "By transition-state theory, at kT/h over the highest in free energy of the top and the two sides, with no tunnelling, diffusion or count of equivalent paths. Where two fragments meet, a constant is per site, and is to be multiplied by both coverages. The adsorbate's atoms vibrate harmonically on a rigid slab, with imaginary modes and those under 50 cm⁻¹ raised to that, which understates the entropy of what is loosely bound.", "°C": [200, 300, 400], "forward": {"rev-vdW-DF2_zero_point_change_to_the_top_eV": -0.13, "rev-vdW-DF2_prefactor_over_the_top_at_300_°C_per_s": "5.1e+12", "log10_rate_constant_per_s": {"rev-vdW-DF2": [8.8, 9.5, 10.0], "r²SCAN+rVV10": [9.6, 10.2, 10.6], "optB88-vdW": [8.0, 8.9, 9.5], "RPBE": [7.8, 8.7, 9.3], "range": [1.8, 1.5, 1.3], "range_without_RPBE": [1.6, 1.3, 1.1]}}, "backward": {"rev-vdW-DF2_zero_point_change_to_the_top_eV": 0.01, "rev-vdW-DF2_prefactor_over_the_top_at_300_°C_per_s": "2.3e+12", "log10_rate_constant_per_s": {"rev-vdW-DF2": [6.2, 7.3, 8.1], "r²SCAN+rVV10": [6.1, 7.2, 7.9], "optB88-vdW": [5.9, 7.0, 7.8], "RPBE": [6.0, 7.1, 7.9], "range": [0.3, 0.3, 0.3], "range_without_RPBE": [0.3, 0.3, 0.3]}}}, "in_rev-vdW-DF2": {"apart": {"CH2CNCH*": "C to 1 Ir (×2); C to 1 Al and 1 Ir", "CHCNCH*": "C to 2 Al and 1 Ir (×2); C to 1 Ir", "H*": "H to 1 Ir"}, "along_the_path": {"before": {"eV_against_the_top_on_the_structures_mesh": -0.53, "parting_C5–H6_Å": 1.1, "bonded": "C to 1 Ir (×2); C to 1 Al and 1 Ir"}, "top": {"eV_against_the_top_on_the_structures_mesh": 0.0, "parting_C5–H6_Å": 1.52, "bonded": "C to 1 Al and 1 Ir (×3); H to 1 Ir"}, "after": {"eV_against_the_top_on_the_structures_mesh": -0.4, "parting_C5–H6_Å": 2.41, "bonded": "C to 1 Al and 1 Ir (×3); H to 1 Ir"}}, "at_the_top": {"bonds_to_the_slab_Å": {"C1–Ir(s)": [2.1], "C1–Al(s)": [2.49], "C4–Ir(s)": [2.08], "C4–Al(s)": [2.21], "C5–Al(s)": [2.16], "C5–Ir(s)": [2.19], "H6–Ir(s)": [1.66]}, "own_bonds_Å": {"C1–H2": 1.1, "C1–N3": 1.3, "N3–C4": 1.38, "C4–C5": 1.4, "C5–H7": 1.1}, "bader_charge_e": -1.04, "bader_charges_e": {"C1": 0.34, "H2": 0.06, "N3": -1.16, "C4": 0.08, "C5": -0.45, "H6": 0.02, "H7": 0.07}, "work_function_eV": {"clean": 5.22, "with_it": 4.99}, "d_band_centre_of_the_bonded_atoms_when_clean_eV": -1.69, "largest_move_of_a_slab_atom_Å": 0.26, "wavenumbers_cm-1": "887i 161 251 301 331 353 483 513 598 619 648 816 843 988 1131 1236 1303 1445 1895 2990 3025", "structure_Å": "C1 0.00 0.00 1.72; H2 -0.82 -0.11 2.45; N3 1.15 -0.42 2.16; C4 2.32 -0.39 1.44; C5 3.17 0.72 1.55; H6 4.67 0.45 1.52; H7 3.06 1.45 2.35; Al(s) 0.22 -1.68 -0.10; Ir(s) -0.63 0.83 -0.10; Al(s) 1.93 1.05 -0.20; Ir(s) 2.87 -1.58 -0.18; Ir(s) 4.61 0.79 -0.11"}}, "run_times": ["a search for a fragment's poses with the learned potential PET-MAD (71 atoms): 784 s on 16 vCPUs (Intel Xeon).", "a search for a step's saddles with the learned potential PET-MAD (71 atoms): 508 s on 16 vCPUs (AMD EPYC).", "rev-vdW-DF2 search for a saddle and its ends in our DFT code, with the learned potential PET-MAD choosing the steps (71 atoms): 504 s on 16 vCPUs (AMD EPYC).", "rev-vdW-DF2 relaxation of a slab in our DFT code (64 atoms): 18 s on 16 vCPUs (AMD EPYC).", "rev-vdW-DF2 single point on a slab in our DFT code, with a search for lower electronic states, 3 runs (64 to 71 atoms): 18 to 173 s each on 16 vCPUs (AMD EPYC).", "r²SCAN+rVV10 single point on a slab in our DFT code, with a search for lower electronic states, 2 runs (64 to 71 atoms): 67 to 215 s each on 16 vCPUs (AMD EPYC, Intel Xeon).", "optB88-vdW single point on a slab in our DFT code, with a search for lower electronic states, 2 runs (64 to 71 atoms): 24 to 29 s each on 16 vCPUs (AMD EPYC).", "RPBE single point on a slab in our DFT code, with a search for lower electronic states, 2 runs (64 to 71 atoms): 18 to 22 s each on 16 vCPUs (AMD EPYC).", "searches for saddles and their ends with a learned potential, and not DFT (71 atoms): 5 s on one shared H100.", "rev-vdW-DF2 force constants of an adsorbate by finite differences in our DFT code, 2 runs (71 atoms): 249 to 323 s each on 16 vCPUs (Intel Xeon)."]}